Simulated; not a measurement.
{"formula": "C13H10BrNO2", "space_group": "P-1", "property": "orbital make-up of the electronic states", "method": {"name": "r²SCAN+rVV10, with Löwdin's projections of the states", "program": "our DFT code", "known_error": "In our tests on 61 crystals, our DFT code and VASP agreed within 0.05 eV on a centre and 1 point on a share nine times in ten, but another choice of orbitals often changes a share by 10 to 60% of itself, and typically moves a centre by 0.1 eV, or by 0.3 for an early metal's d and 0.7 for a metal's p."}, "notes": ["Our DFT code projects the states on free atoms' orbitals, made orthogonal by Löwdin's method, and our own script averages over energy, so counts and shares are approximate.", "A shell's centre is the mean energy of the middle 80% of its filled states, over all its element's atoms, and its marks are the means around their 10% and 90% points. Its count includes its share of the bonds, so a formally empty shell has one too.", "Energies are from the valence-band top, and states are counted down to −12 eV. A shell may have gaps between its marks, so its centre is a mean and needn't be a level. Weight in a distant band can pull a mark far out, and the centre too.", "The shares of the highest filled and the lowest empty state are means over any states that are degenerate with them. Those within 0.3 eV can differ, since a flatter band nearby can outweigh that state.", "The rest of the states lies in shells that aren't named, such as most elements' outer s, or in no orbital, as between the atoms.", "These states are calculated without spin–orbit coupling, which would split Br 4p.", "The remaining notes are on the crystal's structure and ground state.", "In a crystal of molecules, the gap in r²SCAN+rVV10 was typically 35 to 45% narrower than by G₀W₀ in our tests."], "caution": "Some of these results are doubtful; see the notes after them.", "values": {"filled_shells": {"C 2p": {"electrons_per_atom": 2.7, "centre_eV": -5.34, "lower_mark_eV": -9.8, "upper_mark_eV": -1.3}, "H 1s": {"electrons_per_atom": 0.6, "centre_eV": -6.59, "lower_mark_eV": -10.5, "upper_mark_eV": -3.7}, "O 2p": {"electrons_per_atom": 4.6, "centre_eV": -5.41, "lower_mark_eV": -9.8, "upper_mark_eV": -1.7}, "N 2p": {"electrons_per_atom": 3.5, "centre_eV": -4.58, "lower_mark_eV": -9.4, "upper_mark_eV": -1.3}, "Br 4p": {"electrons_per_atom": 5.0, "centre_eV": -2.97, "lower_mark_eV": -6.0, "upper_mark_eV": -1.6}}, "shares_within_0.3_eV_of_the_valence_band_top_percent": {"C 2p": 67, "O 2p": 29, "N 2p": 2, "Br 4p": 1, "the rest": 2}, "shares_within_0.3_eV_of_the_conduction_band_bottom_percent": {"C 2p": 76, "N 2p": 16, "O 2p": 4, "Br 4p": 1, "the rest": 4}, "shares_of_the_highest_filled_state_percent": {"C 2p": 67, "O 2p": 29, "N 2p": 2, "the rest": 2}, "shares_of_the_lowest_empty_state_percent": {"C 2p": 75, "N 2p": 14, "O 2p": 5, "Br 4p": 1, "the rest": 4}}, "structure": {"cell": {"a": 5.925, "b": 8.572, "c": 11.539, "alpha": 88.75, "beta": 82.79, "gamma": 72.68}, "sites": [["C", "2i", 0.0323, 0.0859, 0.1799], ["C", "2i", 0.0567, 0.9318, 0.2264], ["C", "2i", 0.0669, 0.7216, 0.5384], ["C", "2i", 0.0846, 0.5822, 0.6067], ["C", "2i", 0.1074, 0.5873, 0.2647], ["C", "2i", 0.1075, 0.1515, 0.7899], ["C", "2i", 0.1218, 0.439, 0.3279], ["C", "2i", 0.1557, 0.8446, 0.8836], ["C", "2i", 0.1515, 0.1595, 0.4606], ["C", "2i", 0.2982, 0.0773, 0.8522], ["C", "2i", 0.3219, 0.9245, 0.9003], ["C", "2i", 0.3412, 0.3174, 0.329], ["C", "2i", 0.3546, 0.1779, 0.3934], ["H", "2i", 0.1555, 0.152, 0.1957], ["H", "2i", 0.1961, 0.8794, 0.2808], ["H", "2i", 0.1603, 0.0513, 0.5123], ["H", "2i", 0.2737, 0.6039, 0.2212], ["H", "2i", 0.2685, 0.3797, 0.6602], ["H", "2i", 0.3999, 0.6484, 0.4781], ["H", "2i", 0.4278, 0.141, 0.8622], ["H", "2i", 0.4705, 0.8667, 0.9479], ["H", "2i", 0.4983, 0.3364, 0.2794], ["H", "2i", 0.4771, 0.9169, 0.607], ["O", "2i", 0.2598, 0.7409, 0.4705], ["O", "2i", 0.2989, 0.4705, 0.6064], ["N", "2i", 0.0952, 0.3029, 0.7398], ["Br", "2i", 0.1936, 0.6304, 0.9423]], "relaxed_in": "r²SCAN+rVV10", "starting_structure": "a measured one from the Crystallography Open Database"}, "ground_state": {"method": "r²SCAN+rVV10", "program": "our DFT code", "energy_above_hull_meV_per_atom": 267, "magnetic_order": "none"}, "notes_on_the_results": {"notes": ["What a shell has below the lowest energy that is counted, as in the 2s bands of N, O and F, is left out, so its count can be short. That limit may run through a band here, so the marks and centres of H 1s may depend on it."]}, "run_times": {"this_property": ["Our DFT code, r²SCAN+rVV10 single point with density of states (54 atoms, 45 k-points, 350-point k-mesh for the density of states): 2.6 min on 16 vCPUs (Intel Xeon)."]}}